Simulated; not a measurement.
{"formula": "MgSiAsP", "space_group": "I2_12_12_1", "property": "infrared spectrum", "method": {"name": "r²SCAN, from the harmonic vibrations at Γ and the Born charges", "program": "dft", "known_error": "In our tests of r²SCAN on 200 measured infrared and Raman lines of 41 crystals, half of the frequencies were within 1.6% and nine in ten within 7%, soft ones worst, but no intensity was compared with a measurement."}, "notes": ["By symmetry, the optical modes are 4A, seen in Raman spectra alone; and 5B1 + 6B2 + 6B3, seen in both Raman and infrared spectra.", "Only a few kinds of bond are examined in naming a mode's motion, so it may also stretch others.", "The lines are at their harmonic, transverse frequencies. Stability away from Γ wasn't calculated. Intensities are areas, averaged over directions and for a mole of the formula as it's written. A relative one has the largest as 100, and is null where symmetry forbids the line. Brackets give the direction of the field that is absorbed. Only the main shares of the kinetic energy are given.", "The remaining notes are on the crystal's structure and ground state.", "The gap in r²SCAN is typically 20 to 30% too narrow, by our tests."], "caution": "Some of these results are doubtful; see the notes after them.", "values": {"infrared_active_lines": 17, "strongest_line_cm-1": 463, "its_intensity_km_per_mol": 334, "total_intensity_km_per_mol": 1626, "highest_polar_longitudinal_frequency_cm-1": 492, "lines": [{"frequency_cm-1": 104, "symmetry": "B2 (∥ b)", "relative_intensity": 0, "raman_active": true, "kinetic_energy": "As 57%, Mg 21%, P 16%"}, {"frequency_cm-1": 111, "symmetry": "B3 (∥ a)", "relative_intensity": 0, "raman_active": true, "kinetic_energy": "P 40%, Mg 33%, As 22%"}, {"frequency_cm-1": 139, "symmetry": "B1 (∥ c)", "relative_intensity": 0, "raman_active": true, "kinetic_energy": "As 52%, Mg 25%, Si 17%"}, {"frequency_cm-1": 149, "symmetry": "A", "relative_intensity": null, "raman_active": true, "kinetic_energy": "As 51%, Mg 38%"}, {"frequency_cm-1": 155, "symmetry": "B2 (∥ b)", "relative_intensity": 0, "raman_active": true, "kinetic_energy": "As 53%, Si 18%, Mg 16%"}, {"frequency_cm-1": 196, "symmetry": "B3 (∥ a)", "relative_intensity": 0, "raman_active": true, "kinetic_energy": "P 48%, Si 36%"}, {"frequency_cm-1": 218, "symmetry": "B1 (∥ c)", "relative_intensity": 4, "raman_active": true, "kinetic_energy": "As 44%, P 32%, Mg 23%"}, {"frequency_cm-1": 245, "symmetry": "A", "relative_intensity": null, "raman_active": true, "kinetic_energy": "As 45%, Mg 33%, P 20%"}, {"frequency_cm-1": 280, "symmetry": "B1 (∥ c)", "relative_intensity": 0, "raman_active": true, "kinetic_energy": "As 46%, P 33%"}, {"frequency_cm-1": 289, "symmetry": "B3 (∥ a)", "relative_intensity": 37, "raman_active": true, "kinetic_energy": "Mg 81%"}, {"frequency_cm-1": 297, "symmetry": "B2 (∥ b)", "relative_intensity": 16, "raman_active": true, "kinetic_energy": "Mg 80%, As 19%"}, {"frequency_cm-1": 307, "symmetry": "B2 (∥ b)", "relative_intensity": 34, "raman_active": true, "kinetic_energy": "Mg 66%, Si 18%"}, {"frequency_cm-1": 311, "symmetry": "B1 (∥ c)", "relative_intensity": 67, "raman_active": true, "kinetic_energy": "P 57%, Mg 29%"}, {"frequency_cm-1": 321, "symmetry": "B3 (∥ a)", "relative_intensity": 22, "raman_active": true, "kinetic_energy": "Mg 58%, P 41%"}, {"frequency_cm-1": 348, "symmetry": "A", "relative_intensity": null, "raman_active": true, "kinetic_energy": "P 54%, Mg 29%, Si 16%"}, {"frequency_cm-1": 391, "symmetry": "B2 (∥ b)", "relative_intensity": 36, "raman_active": true, "kinetic_energy": "Si 78%, As 21%", "motion": "stretches Si–As"}, {"frequency_cm-1": 396, "symmetry": "B3 (∥ a)", "relative_intensity": 10, "raman_active": true, "kinetic_energy": "Si 84%", "motion": "stretches Si–As"}, {"frequency_cm-1": 416, "symmetry": "A", "relative_intensity": null, "raman_active": true, "kinetic_energy": "Si 75%, P 22%", "motion": "stretches Si–P and Si–As"}, {"frequency_cm-1": 434, "symmetry": "B1 (∥ c)", "relative_intensity": 77, "raman_active": true, "kinetic_energy": "P 53%, Si 43%", "motion": "stretches Si–P"}, {"frequency_cm-1": 453, "symmetry": "B2 (∥ b)", "relative_intensity": 83, "raman_active": true, "kinetic_energy": "Si 61%, P 37%", "motion": "stretches Si–P"}, {"frequency_cm-1": 463, "symmetry": "B3 (∥ a)", "relative_intensity": 100, "raman_active": true, "kinetic_energy": "Si 52%, P 48%", "motion": "stretches Si–P"}]}, "structure": {"cell": {"a": 5.78, "b": 5.853, "c": 10.44}, "sites": [["Mg", "4c", 0, 0.25, 0.1172], ["Si", "4c", 0, 0.25, 0.621], ["As", "4a", 0.2838, 0, 0.25], ["P", "4b", 0.25, 0.5452, 0]], "relaxed_in": "r²SCAN", "starting_structure": "a calculated one, made by putting other elements into a structure from the Materials Project or the Crystallography Open Database and relaxing it with the learned potential PET-OMat"}, "ground_state": {"method": "r²SCAN", "program": "dft", "energy_above_hull_meV_per_atom": 5, "magnetic_order": "none"}, "notes_on_the_results": {"notes": ["The second strongest line, at 453 cm⁻¹, is 83% as strong as the strongest, so a small error could make them change places.", "The Born charges, as means over directions and each element's atoms, are 1.96 for Mg, 2.22 for Si, −1.93 for As and −2.25 for P."]}, "run_times": {"this_property": ["r²SCAN DFPT Γ-point phonons, permittivity and Born charges with their ground state (8 atoms, 96 k-points, further k-points of its own for the field's response): 31 s on 16 vCPUs (AMD EPYC)."]}}